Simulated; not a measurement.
{"formula": "BaV2O6·H2O", "space_group": "P2_12_12_1", "property": "relaxed structure and ground state", "method": {"name": "MS2", "program": "VASP 6.6.1", "in_general": "The crystal is relaxed with density functional theory in VASP, a plane-wave PAW code, using MS2, a meta-GGA functional, with spin. DFT starts from a learned potential's guess (PET-MAD or PET-OMat) where that lies near the starting structure, and from the starting structure too where the guess goes far. A few collinear magnetic orders are tried wherever a moment survives, and the relaxation keeps the starting symmetry unless such an order lowers it. All this is at 0 K, for perfectly ordered crystals, without zero-point energy, spin–orbit coupling, a Hubbard U or long-range dispersion forces. VASP gives the energies, forces and stresses, and our own optimiser moves the atoms and the cell, with the stress corrected for the finite cutoff. In our tests, runs on one structure settled in states up to 0.17 eV per atom apart, and volumes were up to 8% too small."}, "values": {"volume_Å3_per_atom": 13.71, "density_g_per_cm3": 3.56, "formation_energy_eV_per_atom": -2.269, "band_gap_eV": 3.46, "least_direct_gap_eV": 3.51, "magnetic_order": "none"}, "structure": {"cell": {"a": 7.378, "b": 8.984, "c": 9.928}, "sites": [["Ba", "4a", 0.234, 0.1091, 0.4721], ["V", "4a", 0.0281, 0.7735, 0.6775], ["V", "4a", 0.2162, 0.4994, 0.4898], ["O", "4a", 0.0063, 0.2376, 0.6617], ["O", "4a", 0.0553, 0.599, 0.5913], ["O", "4a", 0.0923, 0.3836, 0.3974], ["O", "4a", 0.0943, 0.8622, 0.3438], ["O", "4a", 0.145, 0.6036, 0.0788], ["O", "4a", 0.1655, 0.3724, 0.8853], ["O", "4a", 0.2091, 0.8794, 0.67], ["H", "4a", 0.0139, 0.8749, 0.2667], ["H", "4a", 0.1485, 0.7648, 0.3328]], "relaxed_in": "MS2", "starting_structure": "one from the Crystallography Open Database (Avtamonova et al., Izvestiya Akademii Nauk SSSR, Neorganicheskie Materialy, 1988), to which we added H by geometry", "before_relaxation": {"space_group": "P2_12_12_1", "cell": {"a": 7.412, "b": 9.011, "c": 9.741}, "sites": [["Ba", "4a", 0.2448, 0.0999, 0.4794], ["V", "4a", 0.0343, 0.7667, 0.6771], ["V", "4a", 0.2296, 0.4954, 0.4953], ["O", "4a", 0.0089, 0.2387, 0.6584], ["O", "4a", 0.054, 0.5894, 0.5916], ["O", "4a", 0.118, 0.3785, 0.396], ["O", "4a", 0.125, 0.861, 0.321], ["O", "4a", 0.1341, 0.6052, 0.0925], ["O", "4a", 0.144, 0.3736, 0.8959], ["O", "4a", 0.2213, 0.8639, 0.6709], ["H", "4a", 0.0615, 0.8351, 0.2348], ["H", "4a", 0.1735, 0.7696, 0.3637]]}}, "notes_on_the_results": {"notes": ["Relaxed BaV₂O₆·H₂O: space group P2_12_12_1, 48 atoms in the primitive cell, 13.71 Å³ per atom, 3.56 g/cm³", "Neighbours: Ba has 10 O at 2.76 to 3.08 Å. V1 and V2 have 4 O at 1.64 to 1.80 Å [VO₄ tetrahedron, angles 105 to 113°]. O1, O3, O5 and O7 have 1 V at 1.64 to 1.66 Å and 2 Ba at 2.77 to 3.03 Å. O2 has 2 V at 1.80 Å (141° apart) and 1 Ba at 3.08 Å. O4 has 2 H at 0.97 and 0.98 Å (106° apart) and 1 Ba at 2.76 Å. O6 has 2 V at 1.78 and 1.79 Å (156° apart). H1 and H2 have 1 O at 0.97 to 0.98 Å, and face 1 O at 1.81 to 1.92 Å (O–H···O 148 to 167°). The shortest V–V distance is 3.39 Å and Ba–V 3.51 Å.", "DFT ends in this structure both from the starting structure and from a learned potential's guess.", "Formation energy: −2.269 eV per atom, from bcc Ba (space group Im-3m), bcc V (space group Im-3m), O₂ molecules and H₂ molecules.", "Magnetism: no moments survive from a start with parallel spins.", "Band gap (MS2): 3.46 eV, indirect, from Γ to the zone-boundary point k = (0.5, 0.5, 0). The least direct gap is 3.51 eV, at Γ. Here k is in the reciprocal axes of the conventional cell."]}, "run_times": {"this_calculation": ["The learned potential PET-OMat, first guess at the structure, which DFT may not use (48 atoms): 13 s on 4 vCPUs (Intel Xeon).", "VASP, MS2 single point, 3 runs (48 atoms): from 11 min (36 k-points) to 26 min (8 k-points, spin-polarised, light settings) on 16 vCPUs, summing to 63 min.", "The learned potential PET-OMat, finite-difference Hessian to precondition DFT's relaxation, 2 runs (48 atoms): 14 to 16 s each on 4 vCPUs (Intel Xeon).", "VASP, MS2 relaxation, 2 runs (48 atoms, 8 k-points): 49 min (9 steps) and 68 min (16 steps) on 16 vCPUs.", "VASP, MS2 single point with band energies (48 atoms, 3×3×3 k-mesh, bands at 74 k-points): 78 min on 16 vCPUs (Intel Xeon).", "Together these used 69 vCPU-hours."]}}